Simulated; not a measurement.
{"formula": "NbH", "space_group": "Cccm", "property": "phonon-limited electrical resistivity", "method": {"name": "Harmonic phonons and their coupling to the electrons by linear response in r²SCAN, without spin–orbit coupling, and then the Boltzmann equation, whose result our own script scales to the converged plasma energy", "program": "dft", "known_error": "In our tests it gave 0.35 to 1.6 times the measured resistivities of 37 compounds, and typically 0.85 times."}, "notes": ["The mesh of phonons stands for a supercell 12 Å wide. The electrons' smearing of 0.4 eV, with which the phonons were calculated, can hide a weak charge-density wave. For the sums over the Fermi surface, the phonons and their coupling were interpolated onto a much denser mesh.", "The resistivity that is given without an axis is the inverse of the conductivity's mean over directions, the mean free path is a mean too, and the plasma energy a root mean square.", "The mean free path isn't scaled to the converged plasma energy, and its convergence with the mesh for the Fermi surface wasn't checked. With an eighth of the points on the mesh for the Fermi surface, the resistivity comes out within 1%, and the wire's differs by under 1%. The full mesh's density of states is within 3% of the converged one. The phonons' own mesh wasn't refined.", "In our tests on 20 superconductors, λ in r²SCAN was typically 1.5 times the value inferred from experiment."], "values": {"resistivity_300K_microohm_cm": 9.3, "resistivity_by_axis_300K_microohm_cm": {"a": 10, "b": 8.7, "c": 8.9}, "resistivity_rise_300K_percent_per_K": 0.38, "resistivity_77K_microohm_cm": 1.2, "resistivity_of_8nm_wire_along_best_of_three_axes_300K_microohm_cm": 21, "current_weighted_mean_free_path_300K_nm": 14, "drude_lifetime_300K_fs": 16, "electronic_thermal_conductivity_by_wiedemann_franz_300K_W_per_m_K": 79, "plasma_energy_eV": 5.7, "plasma_energy_by_axis_eV": {"a": 5.5, "b": 6.0, "c": 5.8}, "root_mean_square_fermi_speed_1e6_m_per_s": 0.73, "states_of_both_spins_at_fermi_level_per_eV_per_atom": 0.25, "electron_phonon_coupling_lambda": 0.3, "transport_electron_phonon_coupling": 0.29, "phonon_energy_below_which_half_of_the_transport_coupling_lies_meV": 21, "phonon_energy_below_which_half_of_the_resistivity_at_77K_lies_meV": 20}, "structure": {"cell": {"a": 3.506, "b": 4.828, "c": 4.906}, "sites": [["Nb", "4e", 0.25, 0.25, 0], ["H", "4a", 0, 0, 0.25]], "relaxed_in": "r²SCAN", "starting_structure": "a calculated one from the Materials Cloud three-dimensional crystals database, as copied in the data set Massive Atomic Diversity"}, "ground_state": {"method": "r²SCAN", "program": "dft", "energy_above_hull_meV_per_atom": 0, "magnetic_order": "none"}, "notes_on_the_results": {"notes": ["In μΩ cm, the resistivity is 1207 times the transport coupling, λ_tr, over the square of the plasma energy in eV, times 0.87 for how fully 300 K excites the phonons, and times 0.98 for the rest: the current favours the states that scatter least, and the bands change within kT of the Fermi level. The rise with temperature and the value at 77 K are by Ziman's formula, which at 77 K lay 10 to 80% above the full Boltzmann equation in our tests.", "The wire is a square one along b, the best of three directions at right angles, whose walls scatter every electron diffusely. Wires in other directions may differ: in our two tests on cubic metals, they gave up to 7% more in NiAl, and about twice as much in ReO₃."]}, "run_times": {"this_property": ["r²SCAN single point (4 atoms, 256 k-points): 3 s on 4 vCPUs (Intel Xeon).", "r²SCAN relaxation (4 atoms, 968 k-points, 5 steps): 12 s on 4 vCPUs (Intel Xeon).", "r²SCAN relaxation (4 atoms, 5,324 k-points, 4 steps): 5 s on 16 vCPUs (AMD EPYC).", "r²SCAN DFPT electron–phonon coupling with its ground state, Boltzmann resistivity and Eliashberg equations (4 atoms, 864 k-points, 32-point q-mesh, 16,384-point fine k- and q-mesh): 20 min on 16 vCPUs (Intel Xeon).", "Together these used 5.4 vCPU-hours."]}}